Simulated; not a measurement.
{"formula": "BaAu2SnGe", "space_group": "P4/nmm", "property": "relaxed structure and formation energy", "method": {"name": "r²SCAN", "program": "our DFT code", "known_error": "On alloys and other crystals with few anions or none in our tests, it missed measured formation enthalpies by 0.05 eV per atom and volumes by 1.5% on average. Its competing phases and elements may have used any of our builds. Put on one zero, their energies agreed within 0.13 meV per atom in nine of ten, but about one magnetic run in fifty ended in another state."}, "notes": ["A learned potential took the relaxation's first steps, and DFT finished it. No distortion of lower symmetry was looked for, except any that an order of spins or orbitals brings, so the crystal may be unstable against one.", "The values with spin–orbit coupling rest on a further run, with no atom moved. All the others leave it out. In our tests on six compounds, our DFT code and VASP differed by 0.01 eV per atom on average in the coupling's effect on the formation energy.", "The hull is built from a list of measured and predicted phases of these elements, in the same method. Most of those were relaxed by a learned potential and then loosely by DFT, which in a few left the potential's cell as it was.", "In our tests the cohesive energies of 22 transition metals missed by 0.4 eV per atom on average, and a compound carries its elements' errors in proportion.", "The states at the Fermi level are averaged over about 0.1 eV.", "A label such as Au1 counts that element's sites, in the structure's order.", "The formation energy is relative to bcc Ba, fcc Au, grey Sn and diamond Ge.", "r²SCAN puts grey tin, the reference for Sn, about 0.1 eV per atom too far below white tin, the metal (against the real difference in Mehl et al., arXiv:2010.07168). So a metal's formation energy can be about 0.1 eV too high for each Sn atom, as our fit to measured intermetallics also finds, with a wide scatter. That changes its energy above the hull only where elemental Sn is a competing phase."], "values": {"formation_energy_eV_per_atom": -0.582, "energy_above_hull_meV_per_atom": 5, "cohesive_energy_eV_per_atom": 3.79, "band_gap_eV": 0.0, "states_at_fermi_level_per_eV_per_atom": 0.39, "unenhanced_sommerfeld_coefficient_mJ_per_K2_per_mol_of_atoms": 0.93, "density_g_per_cm3": 9.83, "volume_Å3_per_atom": 24.41, "magnetic_order": "none", "formation_energy_with_spin_orbit_eV_per_atom": -0.595, "band_gap_with_spin_orbit_eV": 0.0, "states_at_fermi_level_with_spin_orbit_per_eV_per_atom": 0.4, "dimensions_of_bonding": 3, "is_polar": false, "nearest_neighbours_Å": {"Au–Ge": 2.59, "Au–Sn": 2.86, "Ba–Au": 3.5}, "neighbours": {"Ba": "8 Au (4 at 3.50 and 4 at 3.57 Å), 4 Ge at 3.56 Å and 4 Sn at 3.76 Å [1 more Ge at 3.90 Å]", "Au1": "4 Ge at 2.69 Å, 4 Au at 3.32 Å and 4 Ba at 3.50 Å", "Au2": "1 Ge at 2.59 Å, 4 Sn at 2.86 Å and 4 Ba at 3.57 Å", "Sn": "4 Au at 2.86 Å, 4 Sn at 3.32 Å and 4 Ba at 3.76 Å [distorted cuboctahedron]", "Ge": "5 Au (1 at 2.59 and 4 at 2.69 Å) and 4 Ba at 3.56 Å [1 more Ba at 3.90 Å]"}, "lowest_mixture_of_other_formulas": [{"formula": "BaAu2Sn2", "space_group": "P4/nmm", "share_of_atoms": 0.5, "formation_energy_eV_per_atom": -0.641}, {"formula": "BaAu3Ge", "space_group": "P4/nmm", "share_of_atoms": 0.289, "formation_energy_eV_per_atom": -0.582, "structure_is_by_analogy": true}, {"formula": "Ba4Au3Ge20", "space_group": "Pm-3n", "share_of_atoms": 0.152, "formation_energy_eV_per_atom": -0.365, "structure_is_from": "the Materials Project"}, {"formula": "Ba2AuGe3", "space_group": "Fmmm", "share_of_atoms": 0.059, "formation_energy_eV_per_atom": -0.731, "structure_is_from": "OQMD"}], "energy_above_that_mixture_meV_per_atom": 5}, "structure": {"origin_choice": 2, "cell": {"a": 4.696, "c": 11.07}, "sites": [["Ba", "2c", 0.25, 0.25, 0.2344], ["Au", "2a", 0.75, 0.25, 0], ["Au", "2c", 0.25, 0.25, 0.6476], ["Sn", "2b", 0.75, 0.25, 0.5], ["Ge", "2c", 0.25, 0.25, 0.8817]], "relaxed_in": "r²SCAN", "before_relaxation": {"source": "a calculated one from the Open Quantum Materials Database", "space_group": "P4/nmm", "origin_choice": 2, "cell": {"a": 4.74, "c": 11.19}, "sites": [["Ba", "2c", 0.25, 0.25, 0.2343], ["Au", "2a", 0.75, 0.25, 0], ["Au", "2c", 0.25, 0.25, 0.6482], ["Sn", "2b", 0.75, 0.25, 0.5], ["Ge", "2c", 0.25, 0.25, 0.8819]]}}, "notes_on_the_results": {"notes": ["Another structure of this formula, one from OQMD in space group P4/nmm too, lies 2 meV per atom above the crystal, which counts as a tie, and has nearly the same volume.", "No lower state came from starting with parallel spins."]}, "run_times": {"relaxation_and_ground_state": ["The learned potential PET-MAD, first guess at the structure, which DFT may not use (10 atoms): 17 s on 4 vCPUs (AMD EPYC).", "Our DFT code, r²SCAN single point, 5 runs (10 atoms): from 6 s (128 k-points, light settings) to 15 s (128 k-points, spin-polarised, light settings) on 4 vCPUs (AMD EPYC), summing to 55 s.", "Our DFT code, r²SCAN relaxation (10 atoms, 192 k-points, 4 steps): 11 s on 16 vCPUs (AMD EPYC).", "Our DFT code, r²SCAN single point with band energies (10 atoms, 196 k-points, bands at 101 k-points): 13 s on 16 vCPUs (AMD EPYC).", "Our DFT code, r²SCAN single point with density of states (10 atoms, 72 k-points, 576-point k-mesh for the density of states): 25 s on 4 vCPUs (AMD EPYC).", "Our DFT code, r²SCAN+SOC single point with density of states (10 atoms, 72 k-points, 576-point k-mesh for the density of states): 26 s on 16 vCPUs (AMD EPYC).", "Together these used 20 vCPU-minutes."]}}